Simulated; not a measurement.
{"formula": "Sr6Bi2O11", "space_group": "P1", "property": "large polarons", "method": {"name": "r²SCAN, by Fröhlich's model and Feynman's solution of it, from the band masses, the Born charges and the vibrations at Γ", "program": "dft", "known_error": "In our tests on six simple semiconductors and halides, the electrons' coupling lay within 20% of the value that follows from measurements in five (listed by Devreese, arXiv:cond-mat/0004497) and was half of it in CuCl (whose measured phonon we took from memory), and holes, edges of d or f bands and compounds of Pb, Bi or Po weren't tested."}, "notes": ["Spin–orbit coupling is left out. Where an edge is made of the levels of Bi, other than s levels, it can change that carrier's mass severalfold, and the other values change with the mass.", "Masses are in electron masses, at the polar phonons' energy from each band edge, and α is the Fröhlich coupling. The model leaves out short-range forces, which can trap a carrier whatever its α.", "Here k is in the reciprocal vectors of the cell that is given.", "The remaining notes are on the crystal's structure and ground state.", "The gap in r²SCAN is typically 20 to 30% too narrow, by our tests."], "caution": "Some of these results are doubtful; see the notes after them.", "structure": {"cell": {"a": 6.062, "b": 6.078, "c": 19.614, "alpha": 81.72, "beta": 82.38, "gamma": 60.26}, "sites": [["Sr", "1a", 0, 0, 0], ["Sr", "1a", 0.0226, 0.0851, 0.8166], ["Sr", "1a", 0.1755, 0.2592, 0.4023], ["Sr", "1a", 0.2254, 0.3612, 0.2188], ["Sr", "1a", 0.3082, 0.315, 0.0292], ["Sr", "1a", 0.3824, 0.4451, 0.6904], ["Sr", "1a", 0.4676, 0.5898, 0.5008], ["Sr", "1a", 0.5226, 0.6326, 0.3185], ["Sr", "1a", 0.6603, 0.7204, 0.9012], ["Sr", "1a", 0.6848, 0.801, 0.7186], ["Sr", "1a", 0.8238, 0.8909, 0.5278], ["Sr", "1a", 0.8713, 0.0465, 0.1902], ["Bi", "1a", 0.0212, 0.2485, 0.6094], ["Bi", "1a", 0.3383, 0.4038, 0.8598], ["Bi", "1a", 0.675, 0.6806, 0.1094], ["Bi", "1a", 0.8461, 0.9556, 0.3592], ["O", "1a", 0.0214, 0.6814, 0.1095], ["O", "1a", 0.0381, 0.526, 0.7933], ["O", "1a", 0.0817, 0.678, 0.9272], ["O", "1a", 0.0919, 0.0686, 0.295], ["O", "1a", 0.1524, 0.6894, 0.4186], ["O", "1a", 0.1639, 0.053, 0.5247], ["O", "1a", 0.1839, 0.4853, 0.5822], ["O", "1a", 0.2193, 0.1048, 0.6949], ["O", "1a", 0.231, 0.1444, 0.9131], ["O", "1a", 0.44, 0.6613, 0.8019], ["O", "1a", 0.4773, 0.8223, 0.0237], ["O", "1a", 0.5106, 0.0535, 0.1376], ["O", "1a", 0.5295, 0.212, 0.3041], ["O", "1a", 0.546, 0.5383, 0.1953], ["O", "1a", 0.5988, 0.1208, 0.7951], ["O", "1a", 0.6114, 0.8392, 0.4236], ["O", "1a", 0.6348, 0.2925, 0.9268], ["O", "1a", 0.6765, 0.5943, 0.6102], ["O", "1a", 0.7474, 0.2476, 0.4244], ["O", "1a", 0.7833, 0.0866, 0.635], ["O", "1a", 0.9076, 0.3078, 0.0813], ["O", "1a", 0.9231, 0.6827, 0.291]], "relaxed_in": "r²SCAN", "starting_structure": "a guess, made by putting other elements into another crystal's structure, and relaxing or resizing it with learned potentials"}, "values": {"electron_frohlich_coupling": 2.39, "electron_polaron_binding_meV": 126, "electron_polaron_mass_m_e": 0.98, "hole_frohlich_coupling": null, "hole_polaron_binding_meV": null, "hole_polaron_mass_m_e": null, "mean_longitudinal_polar_phonon_meV": 51}, "ground_state": {"method": "r²SCAN", "program": "dft", "energy_above_hull_meV_per_atom": 0, "magnetic_order": "none"}, "notes_on_the_results": {"notes": ["ε∞ is 3.85 and ε₀ is 12.9, and 1/ε∞ − 1/ε₀, as a mean over directions, is 0.182. The longitudinal polar modes that screen most lie between 24 and 78 meV. One mean stands for them only roughly.", "Electrons, at Γ: the conductivity mass is 0.61, and α uses ⟨√m⟩² = 0.61. Summed over the polar modes, α is 2.39, and with a mean phonon of 51 meV the length √(ħ/2mω) is 11.0 Å. The polaron is bound by 126 meV, and its mass is 0.98.", "Holes, at the zone-boundary point k = (0, 0.5, 0): the conductivity mass is 3.6, and α uses ⟨√m⟩² = 5.3. Summed over the polar modes, α is 6.96, and with a mean phonon of 51 meV the length √(ħ/2mω) is 3.7 Å. The polaron is bound by 413 meV, and its mass is 410. With the band's anisotropy, the coupling is taken to add to the polaron's mass as α = 10.06 would in a round band. By direction and band, the masses run from about 1.5 to 52 or more, so one mass stands for them only roughly. The polaron's binding and mass are unsure, since so strongly coupled a carrier may well trap itself and hop, which a large polaron's model doesn't describe. None of these numbers for the holes counts as a value, since in r²SCAN another valley at a point near k = (0.5, 0.5, 0.48), or a flat stretch of the band, lies within 0.05 eV of their edge, and the model leaves that out."]}, "run_times": {"this_property": ["r²SCAN DFPT Γ-point phonons, permittivity and Born charges with their ground state (38 atoms, 30 k-points, further k-points of its own for the field's response): 15 min on 16 vCPUs (Intel Xeon).", "r²SCAN single point with band energies, 5 runs (38 atoms, 16 k-points): from 21 s (bands at 44 k-points) to 4.1 min (bands at 189 k-points) on 16 vCPUs, summing to 10 min.", "Together these used 6.7 vCPU-hours."]}}